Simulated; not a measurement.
{"series": "Splitting the dimer of M(SH)4, in the gas", "what_changes": "the central atom, M", "about": "These values are gathered from the members' own records, and the series may have further members that aren't given here. A pair of members is compared in the methods that have both. The methods disagree on it if two put it in opposite orders, each by more than any stated margin, and it's otherwise too close to tell if one is within that margin. Signs are counted likewise. A percentage is null where the mean size is within the margin. Agreement between methods doesn't show that they're right.", "quantities": [{"quantity": "the reaction's enthalpy at 298 K, in kJ/mol", "methods_and_checks": ["Single points, in Gaussian bases, on PBE0-D3(BJ) structures, with shared vibrational and spin–orbit terms. CCSD(T) is in a triple-zeta basis, with MP2's correction to quadruple zeta. A member may never have been made. The check that follows covers only the members that are marked as within it. On 20 measured enthalpies of splitting dimers (halides of Li, Na, K, Al, Ga, In, Sn and Fe, and Al2Me6), ωB97M-V is off by a mean of 5 kJ/mol (3.1%), and passes the marks that were set beforehand."], "members": [{"member": "Ti(SH)4", "note": "The dimer is bridged by 3 SH.", "ωB97M-V": 83.9, "PBE0-D3(BJ)": 102.9, "r²SCAN-D4": 73.1, "ωB97M(2)": 102.1, "CCSD(T)": 98.3}, {"member": "Zr(SH)4", "note": "The dimer is bridged by 3 SH.", "ωB97M-V": 144.2, "PBE0-D3(BJ)": 148.2, "r²SCAN-D4": 123.1, "ωB97M(2)": 151.6, "CCSD(T)": 146.8}, {"member": "Hf(SH)4", "note": "The dimer is bridged by 3 SH.", "ωB97M-V": 142.3, "PBE0-D3(BJ)": 145.3, "r²SCAN-D4": 120.5, "ωB97M(2)": 151.9, "CCSD(T)": 142.0}, {"member": "V(SH)4", "note": "The dimer is bridged by 3 SH. In ωB97M-V the broken-symmetry singlet (a mixture of spins, with ⟨S²⟩ = 1.08 in ωB97M-V) of [V(SH)4]2 is only 0 kJ/mol higher, which is too little to be sure of its spin. CCSD(T) is unsure for [V(SH)4]2, whose T1 diagnostic is 0.044.", "ωB97M-V": 77.8, "PBE0-D3(BJ)": 96.4, "r²SCAN-D4": 70.1, "ωB97M(2)": 104.4, "CCSD(T)": 98.2}], "agreement": {"margin": 4.0, "all methods": {"on_each_member's_sign": {"agree": 4, "disagree": 0}, "on_each_pair's_order": {"agree": 4, "disagree": 0, "too_close_to_tell": 2}}, "PBE0-D3(BJ) against ωB97M-V": {"on_each_member's_sign": {"agree": 4, "disagree": 0}, "on_each_pair's_order": {"agree": 5, "disagree": 0, "too_close_to_tell": 1}, "mean_difference": 11.2, "mean_absolute_difference_as_percent_of_the_mean_size": 10.0, "mean_absolute_difference_in_changes_between_members_as_percent_of_their_mean_size": 24.3}, "r²SCAN-D4 against ωB97M-V": {"on_each_member's_sign": {"agree": 4, "disagree": 0}, "on_each_pair's_order": {"agree": 4, "disagree": 0, "too_close_to_tell": 2}, "mean_difference": -15.4, "mean_absolute_difference_as_percent_of_the_mean_size": 13.7, "mean_absolute_difference_in_changes_between_members_as_percent_of_their_mean_size": 20.4}, "ωB97M(2) against ωB97M-V": {"on_each_member's_sign": {"agree": 4, "disagree": 0}, "on_each_pair's_order": {"agree": 4, "disagree": 0, "too_close_to_tell": 2}, "mean_difference": 15.4, "mean_absolute_difference_as_percent_of_the_mean_size": 13.8, "mean_absolute_difference_in_changes_between_members_as_percent_of_their_mean_size": 25.7}, "CCSD(T) against ωB97M-V": {"on_each_member's_sign": {"agree": 4, "disagree": 0}, "on_each_pair's_order": {"agree": 4, "disagree": 0, "too_close_to_tell": 2}, "mean_difference": 9.28, "mean_absolute_difference_as_percent_of_the_mean_size": 8.4, "mean_absolute_difference_in_changes_between_members_as_percent_of_their_mean_size": 28.7}}}]}